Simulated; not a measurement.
{"formula": "Na2PmYS4", "space_group": "P2/m", "property": "relaxed structure and formation energy", "method": {"name": "r²SCAN", "program": "our DFT code", "known_error": "On compounds of trivalent lanthanides with 4f in the core in our tests, it missed measured volumes by 1.5% and five formation enthalpies by 0.1 eV per atom on average. Its competing phases and elements may have used any of our builds. Put on one zero, their energies agreed within 0.13 meV per atom in nine of ten, but about one magnetic run in fifty ended in another state."}, "notes": ["A learned potential took the relaxation's first steps, and DFT finished it. No distortion of lower symmetry was looked for, except any that an order of spins or orbitals brings, so the crystal may be unstable against one.", "The hull is built from a list of measured and predicted phases of these elements, in the same method. Most of those were relaxed by a learned potential and then loosely by DFT, which in a few left the potential's cell as it was.", "The density takes Pm's mass number as 145.", "A label such as Na1 counts that element's sites, in the structure's order.", "Our list of phases has no other structure of this formula, so none was compared.", "Pm is calculated as trivalent, with its 4f electrons held in the core, so their moment and levels are left out. Its PAW file is pslibrary's, regenerated with an added f projector that was set by agreement with VASP.", "Holding 4f in the core leaves false steps in formation energy from one lanthanide to the next. The energy above the hull mostly cancels these steps. A frozen 4f shell overstates the lanthanides' contraction. In our r²SCAN tests against measured cells, insulators' volumes were typically 2% too large with Pr or Nd and 1 to 2% too small with Dy to Tm, against 0.5% too large with Y, La or Lu.", "Promethium has no stable isotope, so this crystal is radioactive.", "The gap in r²SCAN is usually too narrow, but the 4f levels that are left out, above all Pr's and Tb's, can really lie inside a wide gap, and make the real one narrower still."], "structure": {"cell": {"a": 6.989, "b": 4.034, "c": 7.029, "beta": 109.35}, "sites": [["Na", "1a", 0, 0, 0], ["Na", "1e", 0.5, 0.5, 0], ["Pm", "1f", 0, 0.5, 0.5], ["Y", "1g", 0.5, 0, 0.5], ["S", "2m", 0.2504, 0, 0.7327], ["S", "2n", 0.2626, 0.5, 0.2703]], "relaxed_in": "r²SCAN", "before_relaxation": {"source": "a calculated one from the Alexandria database", "space_group": "P2/m", "cell": {"a": 7.005, "b": 4.044, "c": 7.089, "beta": 109.22}, "sites": [["Na", "1a", 0, 0, 0], ["Na", "1e", 0.5, 0.5, 0], ["Pm", "1f", 0, 0.5, 0.5], ["Y", "1g", 0.5, 0, 0.5], ["S", "2m", 0.2492, 0, 0.7307], ["S", "2n", 0.2628, 0.5, 0.2718]]}}, "values": {"formation_energy_eV_per_atom": -2.118, "energy_above_hull_meV_per_atom": 4, "band_gap_eV": 2.6, "gap_is_direct": true, "least_direct_gap_eV": 2.6, "density_g_per_cm3": 3.62, "volume_Å3_per_atom": 23.37, "magnetic_order_without_4f_moments": "none", "dimensions_of_bonding": 3, "is_polar": false, "nearest_neighbours_Å": {"Y–S": 2.76, "Pm–S": 2.81, "Na–S": 2.91}, "neighbours": {"Na1": "6 S at 2.96 Å [NaS₆ octahedron, angles 86 to 94°]", "Na2": "6 S at 2.91 Å [NaS₆ octahedron, angles 86 to 94°]", "Pm": "6 S (4 at 2.81 and 2 at 2.82 Å) [PmS₆ octahedron, angles 86 to 94°]", "Y": "6 S (2 at 2.76 and 4 at 2.77 Å) [YS₆ octahedron, angles 86 to 94°]", "S1": "1 Y at 2.76 Å, 2 Pm at 2.81 Å and 3 Na (2 at 2.91 and 1 at 2.96 Å)", "S2": "2 Y at 2.77 Å, 1 Pm at 2.82 Å and 3 Na (1 at 2.91 and 2 at 2.96 Å)"}, "lowest_mixture_of_other_formulas": [{"formula": "NaPmS2", "space_group": "R-3m", "share_of_atoms": 0.5, "formation_energy_eV_per_atom": -2.096, "structure_is_by_analogy": true}, {"formula": "NaYS2", "space_group": "R-3m", "share_of_atoms": 0.5, "formation_energy_eV_per_atom": -2.146, "structure_is_from": "the Materials Project"}], "energy_above_that_mixture_meV_per_atom": 4}, "notes_on_the_results": {"notes": ["Through its 6 S, Na1 shares edges with 6 Na, 4 Pm and 2 Y, and corners with 6 Y. Through its 6 S, Na2 shares edges with 6 Na, 2 Pm and 4 Y, and corners with 6 Pm. Through its 6 S, Pm shares edges with 6 Na, 2 Pm and 4 Y, and corners with 6 Na. Through its 6 S, Y shares edges with 6 Na, 4 Pm and 2 Y, and corners with 6 Na.", "The formation energy is relative to bcc Na, double hcp Pm, hcp Y (ferromagnetic in r²SCAN, unlike the real metal; the moments lower that metal by about 40 meV per Y atom) and orthorhombic S₈.", "No moments survive from a start with parallel spins.", "The band gap is direct, at Γ. The conduction bands are as low at the zone-boundary point k = (0.5, 0.5, −0.5), to within 0.01 eV. Here k is in the reciprocal axes of the conventional cell."]}, "run_times": {"relaxation_and_ground_state": ["The learned potential PET-OMat, first guess at the structure, which DFT may not use (8 atoms): 9 s on 4 vCPUs (AMD EPYC).", "Our DFT code, r²SCAN single point, 2 runs (8 atoms): 18 s (54 k-points, spin-polarised) and 21 s (224 k-points) on 4 vCPUs (Intel Xeon).", "Our DFT code, r²SCAN relaxation (8 atoms, 54 k-points, 6 steps): 18 s on 4 vCPUs (Intel Xeon).", "Our DFT code, r²SCAN single point with band energies, 2 runs (8 atoms, 54 k-points): 13 s (bands at 10 k-points) and 18 s (bands at 114 k-points) on 4 vCPUs (Intel Xeon).", "Together these used 6.5 vCPU-minutes."]}}